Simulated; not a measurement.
{"formula": "SrSc3(BO3)4", "space_group": "R32", "property": "electric field gradients and quadrupole couplings", "method": {"name": "r²SCAN", "program": "dft", "known_error": "In our tests on 74 crystals, none a known magnet or with a U, 83 quadrupole couplings lay typically 10% from the measured ones, but small ones can be far off, and in four salts with nearly degenerate d orbitals Fe's Mössbauer splittings were mostly 1.6 to 3 times too large."}, "notes": ["The gradients are for atoms at rest. Vzz is the tensor's principal value of largest size. A coupling is the size of eQVzz/h, for the isotope's tabulated quadrupole moment Q (Stone, IAEA, INDC(NDS)-0833, 2021). A site's number counts its element's sites in the structure's order.", "The gradients are those of the magnetic state, whose order, uneven filling of the orbitals or slight distortion can give a site a gradient or an asymmetry that the structure's symmetry forbids. Where it makes a site's atoms differ, the largest is given. An NQR line leaves out the hyperfine field of that order, which would split it.", "The remaining notes are on the crystal's structure and ground state.", "Without a U, r²SCAN can turn an insulating oxide or halide with moments into a metal.", "r²SCAN can give a metal moments that are too large, or that the real one lacks, and can choose the wrong order."], "caution": "Some of these results are doubtful; see the notes after them.", "structure": {"cell": {"a": 9.84, "c": 8.083}, "sites": [["Sr", "3a", 0, 0, 0], ["Sc", "9d", 0.5512, 0, 0], ["B", "3b", 0, 0, 0.5], ["B", "9e", 0.4467, 0, 0.5], ["O", "9e", 0.5871, 0, 0.5], ["O", "9e", 0.8603, 0, 0.5], ["O", "18f", 0.023, 0.2179, 0.1884]], "relaxed_in": "r²SCAN", "starting_structure": "a calculated one from the Alexandria database"}, "values": {"sites": {"Sr": {"Vzz_1e21_V_per_m2": -2.47, "asymmetry": 0.0, "isotope": "87Sr", "quadrupole_coupling_size_MHz": 18.2, "highest_NQR_line_MHz": 3.03}, "Sc": {"Vzz_1e21_V_per_m2": 2.09, "asymmetry": 0.72, "isotope": "45Sc", "quadrupole_coupling_size_MHz": 11.1, "highest_NQR_line_MHz": 2.25}, "B1": {"Vzz_1e21_V_per_m2": 2.82, "asymmetry": 0.0, "Vzz_axis": "along c", "isotope": "11B", "quadrupole_coupling_size_MHz": 2.77, "highest_NQR_line_MHz": 1.38}, "B2": {"Vzz_1e21_V_per_m2": 2.72, "asymmetry": 0.1, "Vzz_axis": "at 89° to its shortest bond (to O)", "isotope": "11B", "quadrupole_coupling_size_MHz": 2.67, "highest_NQR_line_MHz": 1.34}, "O1": {"Vzz_1e21_V_per_m2": 4.75, "asymmetry": 0.68, "isotope": "17O", "quadrupole_coupling_size_MHz": 2.94, "highest_NQR_line_MHz": 0.82}, "O2": {"Vzz_1e21_V_per_m2": 4.6, "asymmetry": 0.64, "isotope": "17O", "quadrupole_coupling_size_MHz": 2.85, "highest_NQR_line_MHz": 0.8}, "O3": {"Vzz_1e21_V_per_m2": 4.12, "asymmetry": 0.35, "isotope": "17O", "quadrupole_coupling_size_MHz": 2.55, "highest_NQR_line_MHz": 0.747}}}, "ground_state": {"method": "r²SCAN", "program": "dft", "energy_above_hull_meV_per_atom": 40, "magnetic_order": "ferromagnetic", "kind_of_order_is_decided_in_this_method": false}, "notes_on_the_results": {"notes": ["By Löwdin's projections, B1's p orbital along the axis of Vzz holds 0.50 electrons, and the two across it 0.63 each on average; B2's p orbital along the axis of Vzz holds 0.52 electrons, and the two across it 0.64 each on average. These counts move charge from anions to cations, so they compare only between sites with like neighbours, and to about 0.03 electron. In our tests an imbalance of under 0.2 electron followed the gradient poorly.", "At Sr, Sc, O1, O2 and O3, a coarser mesh of k-points may change the gradient by up to a quarter, or by 0.04 × 10²¹ V/m² where it is small.", "The remaining notes are on the crystal's structure and ground state.", "The magnetic order is undecided, since no order with opposed spins was tried.", "The ground state's Fermi level lies about 0.3 eV below a gap of about 4.9 eV, with 1 hole between them for every 20 atoms. A functional without exact exchange, or a high symmetry, can spread out a carrier that the real crystal traps."]}, "run_times": {"this_property": ["r²SCAN single point with electric field gradients, 2 runs (20 atoms, spin-polarised): 37 s (448 k-points) and 72 s (10×10×10 k-mesh) on 16 vCPUs (AMD EPYC).", "r²SCAN single point (20 atoms, 448 k-points, spin-polarised): 55 s on 16 vCPUs (AMD EPYC).", "Together these used 44 vCPU-minutes."]}}